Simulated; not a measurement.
{"formula": "KBaSbO4", "space_group": "I4mm", "property": "electric field gradients and quadrupole couplings", "method": {"name": "r²SCAN", "program": "dft", "known_error": "In our tests on 74 crystals, 83 quadrupole couplings of various elements lay typically 10% from the measured ones, and within 25% four times in five, though small ones can be far off."}, "notes": ["The gradients are for atoms at rest. Vzz is the tensor's principal value of largest size. A coupling is the size of eQVzz/h, for the isotope's tabulated quadrupole moment Q (Stone, IAEA, INDC(NDS)-0833, 2021). A site's number counts its element's sites in the structure's order.", "Spin–orbit coupling is left out, which can move the gradients at and beside Sb. In our tests it moved some heavy elements' by next to nothing, and Bi's in Bi₂Se₃ by over half.", "The remaining notes are on the crystal's structure and ground state.", "The gap in r²SCAN is typically 20 to 30% too narrow, by our tests."], "structure": {"cell": {"a": 4.058, "c": 13.243}, "sites": [["K", "2a", 0, 0, 0], ["Ba", "2a", 0, 0, 0.3024], ["Sb", "2a", 0, 0, 0.6442], ["O", "2a", 0, 0, 0.4995], ["O", "2a", 0, 0, 0.7931], ["O", "4b", 0, 0.5, 0.1535]], "relaxed_in": "r²SCAN", "starting_structure": "a guess, made by putting other elements into another crystal's structure, and relaxing or resizing it with learned potentials"}, "values": {"sites": {"K": {"Vzz_1e21_V_per_m2": 0.63, "asymmetry": 0.0, "isotope": "39K", "quadrupole_coupling_size_MHz": 0.918, "highest_NQR_line_MHz": 0.459}, "Ba": {"Vzz_1e21_V_per_m2": -5.15, "asymmetry": 0.0, "isotope": "137Ba", "quadrupole_coupling_size_MHz": 29.4, "highest_NQR_line_MHz": 14.7}, "Sb": {"Vzz_1e21_V_per_m2": -23.2, "asymmetry": 0.0, "Vzz_axis": "along c (towards a neighbouring O)", "isotope": "121Sb", "quadrupole_coupling_size_MHz": 305, "highest_NQR_line_MHz": 91.4}, "O1": {"Vzz_1e21_V_per_m2": 11.4, "asymmetry": 0.0, "isotope": "17O", "quadrupole_coupling_size_MHz": 7.06, "highest_NQR_line_MHz": 2.12}, "O2": {"Vzz_1e21_V_per_m2": 10.3, "asymmetry": 0.0, "isotope": "17O", "quadrupole_coupling_size_MHz": 6.39, "highest_NQR_line_MHz": 1.92}, "O3": {"Vzz_1e21_V_per_m2": 12.6, "asymmetry": 0.1, "isotope": "17O", "quadrupole_coupling_size_MHz": 7.79, "highest_NQR_line_MHz": 2.33}}}, "ground_state": {"method": "r²SCAN", "program": "dft", "energy_above_hull_meV_per_atom": 0, "magnetic_order": "none"}, "notes_on_the_results": {"notes": ["By Löwdin's projections, Sb's p orbital along the axis of Vzz holds 0.61 electrons, and the two across it 0.60 each on average. These counts move charge from anions to cations, so they compare only between sites with like neighbours, and to about 0.03 electron. In our tests an imbalance of under 0.2 electron followed the gradient poorly."]}, "run_times": {"this_property": ["r²SCAN single point with electric field gradients (7 atoms, 400 k-points): 19 s on 4 vCPUs (Intel Xeon).", "r²SCAN single point (7 atoms, 400 k-points): 19 s on 4 vCPUs (Intel Xeon).", "Together these used 2.5 vCPU-minutes."]}}